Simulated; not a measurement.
{"subject": "Segregation of Ru to the coincidence interface of Rh(111) with N-terminated TiN(111)", "series": ["Guests at the coincidence interface of Rh(111) with N-terminated TiN(111), in which the guest changes", "Ru at the interfaces of Rh (fcc), in which the other material or the faces that meet changes"], "method": "Plane-wave PAW r²SCAN, at a cutoff of 510 eV, with no spin–orbit coupling, zero-point energy or entropy. The periodic cell has 187 sites and one guest for every 1.00 nm² of the interface, 10.7 Å from its images. Its size is fixed, and its second interface, whose atoms are held, is 12.7 Å away across the Rh. The learned potential PET-MAD proposed forms at the interface from 27 starts. r²SCAN relaxed 8 of those forms, mostly the likeliest to be lowest. The perfect crystal, in a cell of 108 sites, was searched likewise. The starts had the guest both on sites and in holes, and an atom that it replaces goes to the perfect crystal. A guest beside a vacancy wasn't tried, and a large one may lie lower there. Nor was it tried on the sites of the TiN or inside that, where it may lie lower. Relaxations ran to 0.015 eV/Å, looser than the program's default, on 4 k-points with a Gaussian smearing of 0.25 eV. Each energy is a single point on 25 k-points, at a smearing of 0.15 eV, with a search for lower electronic states, extrapolated to no smearing. In those the program solves a few k-points and interpolates to the rest, which isn't its default, and the search's trials take a coarser mesh. The other cells' meshes are about as dense. The other methods are such single points on r²SCAN's lowest structures, scaled to their own volume of Rh: PBEsol (480 eV, lengths × 0.9943) and RPBE (480 eV, lengths × 1.0142). Neighbours are an element's atoms up to 1.25 times as far as its nearest. A segregation energy is a form's energy less that of the guest's lowest form in the perfect crystal, so a negative one means that the interface binds it. Whether the guest would dissolve or precipitate isn't tested.", "known_errors": "In our tests on 6 cases at interfaces, twice the area moved the lowest segregation energy by 0.04 eV on average (8% of the mean size, and at most 0.11 eV), and the change in the work of separation by 0.07 eV on average (8% of the mean size, and at most 0.18 eV). Harder searches on other potentials found a form over 0.05 eV lower, in the bulk or at the interface, in none of 20 random cases, and on the faces in 4 of 20. None of those tests had a compound wire or SiO2. ", "lab_check": "Too few measurements could be compared to pass or fail our segregation energies at interfaces. Against the only one, a loosely measured enthalpy at Al's interface with Al₂O₃, r²SCAN bound the guest too weakly, by 57% of the measured size.", "clean_interface": {"method": "r²SCAN", "surface_cells_of_wire_and_partner": [16, 13], "angle_between_their_shortest_lattice_vectors_deg": 13.9, "wire_strain_percent": 0, "partner_principal_strains_percent": [-0.4, -0.4], "wire_thickness_A": 12.7, "partner_thickness_A": 8.9, "wire_atoms_in_a_full_layer": 16, "wire_atoms_added_at_the_interface": 0, "wires_outer_layers": [{"atoms": 16, "spacing_from_the_partners_first_layer_A": 1.83}], "pairs_across_the_interface": {"Rh-N": {"shortest_A": 1.98, "within_2.56_A": {"pairs_per_nm2": 19.0, "mean_A": 2.12}}, "Rh-Ti": {"shortest_A": 2.86, "within_3.62_A": {"pairs_per_nm2": 33.0, "mean_A": 3.22}}}, "work_of_separation_J_m2": 2.13, "work_of_parting_one_layer_within_the_wire_J_m2": 4.41, "found_by": "learned potentials' searches over translations and the number of the wire's atoms, with the lowest forms relaxed in r²SCAN. The orientation and termination were chosen, and the interface was kept sharp."}, "in_the_perfect_crystal": [{"form": "in place of Rh", "r²SCAN": {"site_without_the_guest": {"neighbours": "12 Rh at a mean 2.69 Å", "Voronoi_volume_A3": 13.7}, "guest_to_neighbours_A": {"Rh": [2.67, 2.67, 2.67, 2.67, 2.67, 2.67, 2.67, 2.67, 2.67, 2.67, 2.67, 2.67]}, "guest_Voronoi_volume_A3": 13.5, "largest_move_of_the_host_A": 0.01, "guest_Bader_charge_e": 0.25}}], "at_the_interface": [{"form": "in place of Rh, 3.1 Å from the plane", "such_places_per_nm2": 1.0, "r²SCAN": {"site_without_the_guest": {"neighbours": "12 Rh at a mean 2.68 Å", "Voronoi_volume_A3": 13.6}, "guest_to_neighbours_A": {"Rh": [2.64, 2.64, 2.64, 2.66, 2.66, 2.66, 2.68, 2.68, 2.68, 2.69, 2.69, 2.69]}, "guest_Voronoi_volume_A3": 13.4, "largest_move_of_the_host_A": 0.02, "guest_Bader_charge_e": 0.28, "segregation_energy_eV": -0.12}}, {"form": "in place of Rh, 3.1 Å from the plane", "such_places_per_nm2": 3.0, "r²SCAN": {"site_without_the_guest": {"neighbours": "12 Rh at a mean 2.68 Å", "Voronoi_volume_A3": 13.7}, "guest_to_neighbours_A": {"Rh": [2.64, 2.64, 2.65, 2.65, 2.66, 2.67, 2.67, 2.68, 2.68, 2.68, 2.69, 2.7]}, "guest_Voronoi_volume_A3": 13.4, "largest_move_of_the_host_A": 0.06, "guest_Bader_charge_e": 0.27, "segregation_energy_eV": -0.08}}, {"form": "in place of Rh, 3.1 Å from the plane", "such_places_per_nm2": 3.0, "r²SCAN": {"site_without_the_guest": {"neighbours": "12 Rh at a mean 2.69 Å", "Voronoi_volume_A3": 13.8}, "guest_to_neighbours_A": {"Rh": [2.61, 2.64, 2.65, 2.66, 2.66, 2.67, 2.69, 2.69, 2.69, 2.7, 2.7, 2.7]}, "guest_Voronoi_volume_A3": 13.5, "largest_move_of_the_host_A": 0.05, "guest_Bader_charge_e": 0.27, "segregation_energy_eV": -0.08}}, {"form": "in place of Rh, 3.1 Å from the plane", "such_places_per_nm2": 3.0, "r²SCAN": {"site_without_the_guest": {"neighbours": "12 Rh at a mean 2.69 Å", "Voronoi_volume_A3": 13.7}, "guest_to_neighbours_A": {"Rh": [2.62, 2.65, 2.66, 2.66, 2.66, 2.66, 2.67, 2.68, 2.68, 2.69, 2.7, 2.7]}, "guest_Voronoi_volume_A3": 13.5, "largest_move_of_the_host_A": 0.03, "guest_Bader_charge_e": 0.25, "segregation_energy_eV": -0.04}}, {"form": "in place of Rh, 3.1 Å from the plane (the roomiest site)", "such_places_per_nm2": 3.0, "r²SCAN": {"site_without_the_guest": {"neighbours": "12 Rh at a mean 2.69 Å", "Voronoi_volume_A3": 13.8}, "guest_to_neighbours_A": {"Rh": [2.63, 2.65, 2.65, 2.66, 2.66, 2.67, 2.68, 2.68, 2.69, 2.69, 2.7, 2.72]}, "guest_Voronoi_volume_A3": 13.5, "largest_move_of_the_host_A": 0.04, "guest_Bader_charge_e": 0.26, "segregation_energy_eV": -0.04}}, {"form": "in place of Rh, 3.1 Å from the plane", "such_places_per_nm2": 3.0, "r²SCAN": {"site_without_the_guest": {"neighbours": "12 Rh at a mean 2.68 Å", "Voronoi_volume_A3": 13.6}, "guest_to_neighbours_A": {"Rh": [2.65, 2.65, 2.65, 2.65, 2.66, 2.66, 2.67, 2.67, 2.67, 2.68, 2.68, 2.69]}, "guest_Voronoi_volume_A3": 13.4, "largest_move_of_the_host_A": 0.02, "guest_Bader_charge_e": 0.24, "segregation_energy_eV": -0.04}}, {"form": "in place of Rh, 0.9 Å from the plane (the tightest site)", "such_places_per_nm2": 3.0, "r²SCAN": {"site_without_the_guest": {"neighbours": "2 N at a mean 2.25 Å, 9 Rh at a mean 2.70 Å and 1 Ti at a mean 2.87 Å", "Voronoi_volume_A3": 12.8}, "guest_to_neighbours_A": {"N": [2.14, 2.16], "Rh": [2.58, 2.6, 2.65, 2.72, 2.76, 2.76, 2.77, 2.78, 2.78], "Ti": [2.84, 3.54]}, "guest_Voronoi_volume_A3": 12.5, "largest_move_of_the_host_A": 0.05, "guest_Bader_charge_e": 0.52, "segregation_energy_eV": 0.01}}], "lowest_form": {"segregation_energy_eV": {"r²SCAN": -0.12, "PBEsol": -0.12, "RPBE": -0.1}, "agreement": "The methods agree on the sign. In r²SCAN, PBEsol and RPBE the interface binds the guest. They span 0.02 eV, or 17% of the largest."}, "cohesion": {"method": "The cell is parted between its two materials by 13 Å of vacuum, with a dipole correction, and relaxed. The change in the work of separation is the guest's energy on the faces less that in its lowest form at the interface (Rice and Wang's measure), so a positive one strengthens it and a negative one embrittles it. This is ideal brittle parting, with no plasticity, and it matters only as far as the guest gathers there. r²SCAN relaxed 3 of the potential's forms on the faces. The two materials stay joined at the cell's second interface.", "lab_check": "This sort missed its lab check, of the sign of a guest's effect on adhesion. With the guest in the lowest form that counted on either face, r²SCAN (in some cases r²SCAN+rVV10) had the right sign in 12 of 13 cases where it lowers a measured adhesion, and in 6 of 11 where it raises one (3 of 11 before we found values on oxides' faces unsound, and stopped counting them). With the guest kept on the wire's face those were 9 of 13 and 9 of 11. Most of the measurements are loose, and a bare face can be far more reactive than a real one.", "doubts": ["Some of these results are doubtful; see the notes after them."], "with_the_guest_on_the_face_of_the_wire": {"form": "in place of Rh, 2.1 Å beneath the outermost plane of the face of Rh", "r²SCAN": {"site_without_the_guest": {"neighbours": "12 Rh at a mean 2.68 Å", "Voronoi_volume_A3": 13.5}, "guest_to_neighbours_A": {"Rh": [2.62, 2.62, 2.63, 2.67, 2.67, 2.67, 2.67, 2.67, 2.67, 2.68, 2.68, 2.68]}, "guest_Voronoi_volume_A3": 13.3, "largest_move_of_the_host_A": 0.04, "guest_Bader_charge_e": 0.3, "change_in_work_function_eV": -0.02, "segregation_energy_eV": -0.1}, "change_in_work_of_separation_eV_per_guest": {"r²SCAN": 0.01, "PBEsol": 0.02, "RPBE": 0.0}, "at_this_coverage": {"r²SCAN": {"J_m2": 0.0, "percent_of_the_clean_work": 0.1}}, "agreement": "In r²SCAN, PBEsol and RPBE the value is within 0.05 eV of zero."}, "with_the_guest_on_the_face_of_the_other_material": {"form": "added, 1.0 Å beyond the outermost plane of the face of TiN", "r²SCAN": {"guest_to_neighbours_A": {"N": [1.92, 1.92, 1.92], "Ti": [2.6, 2.6, 2.61]}, "largest_move_of_the_host_A": 0.16, "guest_Bader_charge_e": 0.98, "change_in_work_function_eV": -1.27, "segregation_energy_eV": 0.84}, "change_in_work_of_separation_eV_per_guest": {"r²SCAN": 0.96, "PBEsol": 0.53, "RPBE": 0.94}, "at_this_coverage": {"r²SCAN": {"J_m2": 0.15, "percent_of_the_clean_work": 7.2}}, "agreement": "The methods agree on the sign. In r²SCAN, PBEsol and RPBE it raises the work of this parting, which isn't the easiest. They span 0.43 eV, or 45% of the largest."}, "notes_on_the_results": {"doubts": ["In r²SCAN, on the faces, the cell without the guest is magnetic, which may be an artefact."]}}, "structure": {"about": "The lowest form at the interface, relaxed in r²SCAN, in Å, from the guest outwards. The interface is normal to z.", "cell": [[10.749, 0.0, 0.0], [-5.375, 9.309, 0.0], [-5.375, 3.103, 21.653]], "atoms": "Ru 0.00 0.00 0.00; Rh -1.32 -2.28 0.01; Rh 2.64 0.00 0.01; Rh -1.32 2.29 0.01; Rh 1.33 0.77 -2.17; Rh 0.00 -1.54 -2.17; Rh -1.34 0.77 -2.17; Rh 1.30 -0.83 2.19; Rh -1.37 -0.71 2.19; Rh 0.07 1.54 2.19; Rh 1.35 -2.32 0.01; Rh -2.69 -0.01 0.01; Rh 1.34 2.33 0.01; Rh 0.00 3.10 -2.19; Rh -2.68 -1.55 -2.19; Rh 2.69 -1.55 -2.19; Rh 2.68 1.62 2.25; Rh 0.06 -3.14 2.26; Rh -2.75 1.52 2.26; N 0.42 -1.66 3.95; N -1.65 0.47 3.95; N 1.23 1.19 3.95; Rh -2.67 -3.01 2.17; Rh 3.94 -0.81 2.17; Rh -1.27 3.82 2.17; Rh 0.04 -4.63 0.01; Rh 3.99 2.35 0.01; Rh -4.03 2.29 0.01; Rh 2.69 3.10 -2.18; Rh 1.34 -3.88 -2.18; Rh -4.03 0.78 -2.18; Rh 4.02 0.78 -2.19; Rh -2.69 3.09 -2.20; Rh -1.33 -3.88 -2.20; Rh 4.03 -2.33 -0.02; Rh -1.34 -0.78 -4.39; Rh 0.00 1.55 -4.39; Rh 1.34 -0.77 -4.39; Rh 2.71 -3.20 2.16; Rh 1.42 3.95 2.16; Rh -4.13 -0.75 2.16; Ti -0.40 1.67 5.02; Ti -1.24 -1.18 5.02; Ti 1.65 -0.48 5.02; Rh -2.67 -4.62 -0.01; Rh 5.33 0.00 -0.01; N -0.85 3.34 4.07; N -2.47 -2.40 4.07; Rh -2.66 4.62 -0.01; N 3.32 -0.94 4.07; Rh 0.01 -3.10 -4.39; Rh -2.69 1.55 -4.39; Rh 2.68 1.56 -4.39; Rh -3.98 3.78 2.17; N -3.66 2.63 3.95; Rh -4.03 -0.78 -4.38; Rh 2.69 -3.10 -4.38; Rh 1.34 3.88 -4.38; Rh 5.37 -1.54 -2.20; Rh 4.03 -3.88 -2.20; Rh -2.69 -3.10 -4.39; Rh -1.34 3.88 -4.39; Rh 4.03 -0.78 -4.39; Ti 2.47 2.34 5.01; Ti -3.26 0.97 5.01; Ti 0.79 -3.31 5.01; N -4.49 -0.26 4.08; N 2.48 -3.75 4.08; N 2.02 4.02 4.08; Rh -5.49 1.56 2.17; N 0.00 0.00 6.34; Rh 0.00 0.00 -6.56; Rh 5.37 -3.10 2.14; Rh -5.38 3.10 -2.18; Ti 0.39 4.52 5.00; Ti -4.11 -1.92 5.00; Ti 3.72 -2.59 5.00; Ti -2.49 3.87 4.96; N -0.82 -2.86 6.33; N -2.06 2.14 6.33; N 2.89 0.72 6.33; N -2.88 -0.71 6.35; N 0.82 2.85 6.34; N 2.06 -2.14 6.34; Rh 1.33 2.30 -6.58; Rh -2.66 0.00 -6.58; Rh 1.33 -2.30 -6.58; Rh -5.37 1.55 -4.38; Rh 6.71 -2.32 -0.02; Rh -4.03 3.88 -4.38; Rh 5.38 -4.65 -0.02; Rh 2.70 0.01 -6.58; Rh -1.36 2.33 -6.58; Rh -1.34 -2.34 -6.58; N 5.38 -3.10 4.12; Rh 5.38 -3.10 -4.39; Ti -1.64 0.46 7.57; Ti 1.22 1.19 7.57; Ti 0.42 -1.65 7.57; Ti -5.37 3.10 4.87; Ti -6.15 0.23 4.96; N -6.64 1.86 3.96; Rh -4.03 2.33 -6.56; Rh -0.01 -4.66 -6.56; Rh 4.04 2.32 -6.57; Rh -6.66 3.98 2.17; Rh 4.03 -2.29 -6.59; Rh 6.72 -3.88 -2.20; N -4.96 1.44 6.30; N -1.24 5.01 6.36; N -3.72 -3.58 6.36; N 4.96 -1.43 6.36; Ti -2.45 -2.40 7.54; Ti -0.85 3.32 7.54; Ti 3.30 -0.93 7.54; Rh 2.66 -4.62 -6.57; Rh 5.41 0.00 -6.57; N -5.82 4.82 3.95; N -4.14 4.29 6.30; Ti -3.73 2.64 7.51; Ti -4.53 -0.22 7.53; Rh -1.30 0.83 -8.78; Rh -0.07 -1.54 -8.78; Rh 1.37 0.71 -8.78; Rh -6.72 3.88 -4.38; N -0.41 1.66 8.78; N 1.65 -0.47 8.78; N -1.23 -1.19 8.78; Rh -0.06 3.13 -8.83; Rh -2.68 -1.62 -8.83; Rh 2.74 -1.51 -8.83; N -3.31 0.96 8.74; N 0.82 -3.35 8.74; N 2.49 2.39 8.74; Rh -3.94 0.81 -8.75; Rh 2.67 3.01 -8.75; Rh 1.27 -3.82 -8.75; Rh 5.34 -4.67 -6.59; Rh -2.71 3.20 -8.75; Rh -1.42 -3.94 -8.75; Rh 4.13 0.74 -8.75; Rh 6.75 -2.35 -6.59; Ti 5.38 -3.10 7.54; Ti -2.92 5.50 7.54; N -4.13 -1.91 8.71; N 0.41 4.53 8.71; N 3.72 -2.62 8.71; N -2.49 3.82 8.73; N -7.02 3.58 6.30; Ti -6.60 1.91 7.51; Ti 0.00 0.00 10.20; Rh 3.98 -3.78 -8.75; Ti -7.48 5.21 4.96; Rh 5.49 -1.56 -8.75; Ti -2.11 2.13 10.06; Ti -0.79 -2.90 10.06; Ti 2.91 0.76 10.06; Ti -2.88 -0.77 10.11; Ti 0.78 2.88 10.11; Ti 2.10 -2.11 10.11; Ti -5.79 4.76 7.51; N -0.42 1.66 -10.52; N -1.23 -1.19 -10.52; N 1.65 -0.47 -10.52; Rh -5.37 3.10 -8.72; N -6.20 0.25 8.73; N -5.37 3.10 8.74; N -3.32 0.94 -10.65; N 0.85 -3.35 -10.65; N 2.48 2.41 -10.65; Ti -4.97 1.43 10.06; Ti -1.27 5.03 10.07; Rh 8.05 -4.69 -6.57; N 3.67 -2.63 -10.53; N 4.49 0.26 -10.66; Ti -5.76 -1.42 10.07; Ti -4.13 4.29 10.06; Rh 6.66 -3.98 -8.75; Ti -8.68 4.03 7.53; N 2.90 -5.55 -10.66; N -5.37 3.10 -10.70; N 6.64 -1.86 -10.53; N -7.43 5.24 8.73; Ti -7.02 3.59 10.06; N 5.82 -4.82 -10.53; N 8.74 -4.02 -10.66; Ti -9.09 5.70 10.07"}, "run_times": ["relaxations with the learned potential PET-MAD, which propose the guest's sites, 3 runs (108 to 187 atoms): 155 to 190 s each on 16 vCPUs (AMD EPYC, Intel Xeon).", "r²SCAN relaxation, 4 runs (108 to 109 atoms): 127 to 594 s each on 8 vCPUs (AMD EPYC).", "r²SCAN single point, with a search for lower electronic states, in the DFT code, 3 runs (108 to 187 atoms): 35 to 181 s each on one H200.", "r²SCAN single point, with a search for lower electronic states, in the DFT code, 2 runs (108 to 187 atoms): 445 to 1,787 s each on 16 vCPUs (Intel Xeon).", "PBEsol stresses of the perfect crystal, for its lattice, in the DFT code (1 atoms): 6 s on 16 vCPUs (AMD EPYC).", "PBEsol single point, with a search for lower electronic states, in the DFT code (108 atoms): 248 s on 16 vCPUs (AMD EPYC).", "PBEsol single point, with a search for lower electronic states, in the DFT code, 4 runs (108 to 188 atoms): 25 to 77 s each on one H100.", "RPBE stresses of the perfect crystal, for its lattice, in the DFT code (1 atoms): 5 s on 16 vCPUs (AMD EPYC).", "RPBE single point, with a search for lower electronic states, in the DFT code (108 atoms): 256 s on 16 vCPUs (AMD EPYC).", "RPBE single point, with a search for lower electronic states, in the DFT code, 3 runs (108 to 187 atoms): 24 to 78 s each on one H200.", "r²SCAN relaxation, 2 runs (187 atoms): 14 to 25 s each on one H200.", "r²SCAN relaxation, 9 runs (187 atoms): 201 to 634 s each on 16 vCPUs (AMD EPYC, AMD EPYC 9755, Intel Xeon).", "r²SCAN single point, with a search for lower electronic states, in the DFT code, 8 runs (187 to 188 atoms): 79 to 135 s each on one H100.", "PBEsol single point, with a search for lower electronic states, in the DFT code, 2 runs (187 atoms): 34 to 75 s each on one H200.", "RPBE single point, with a search for lower electronic states, in the DFT code, 3 runs (187 to 188 atoms): 43 to 80 s each on one H100.", "r²SCAN relaxation, 4 runs (187 to 188 atoms): 19 to 29 s each on one H100."]}